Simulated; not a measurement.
{"property": "binding of a point defect to a dislocation", "host": "AlSb", "host_structure": "zinc-blende", "dislocation": "30° Shockley partial", "burgers_vector": "1/6⟨112⟩, 2.52 Å long", "line": "⟨110⟩", "glide_plane": "{111}", "core": "Al core", "form": "glide set, with its core atoms paired along the line", "defect": "Cu in place of Al", "series": ["Substitutes for Al, and its vacancy, at the 30° Shockley partial (Al core) in AlSb, by defect", "Cu in place of Al at the dislocations of AlSb, by dislocation"], "definition": "The defect's energy in the perfect crystal less that at its best place found at the core, each over the same cell without it, so that a positive value means attraction. The defect is defined by the atoms added and removed, and may take any shape. The main value has the Fermi level at the middle of each method's own gap, and on each side the charge that HSE06 makes stable there, among those found. The cores' own bands keep their filling.", "cell": "A periodic cell of 576 atoms, 17.5 Å long along the line, has two straight dislocations of opposite sign, joined by a ribbon of intrinsic stacking fault. Each lies 21 Å from the nearest other, and the cell was strained to cancel its mean stress, except along the line. The two cores are chemically unlike, and can carry opposite charges, which shifts each one's electrostatic potential. One dislocation takes the defect.", "method": "Plane-wave PAW DFT in our DFT code, at 0 K, with no vibrations or spin–orbit coupling. Every run has a cutoff of 330 eV (the middle of its fade, and below the program's default for many elements), with our DFT code's larger frozen core for Sb, and Gaussian smearing of 0.01 eV. r²SCAN relaxed the structures, at its own lattice. The values in HSE06 and a dielectric-dependent r²SCAN hybrid (9.7% exact exchange, which is 1/ε∞ in r²SCAN) are single points on those. Each supercell's energy follows our DFT code's search for lower electronic states, magnetic ones included. The reference is a perfect supercell of 576 atoms with the same length along the line. Forces are under 0.02 eV/Å, at the k-point (¼, ¼, ¼). Charged cells have Kumagai and Oba's correction, with r²SCAN's static permittivity (a mean of 11.6), and the two cells are aligned by the potential at the atoms farthest from the cores. A charge counts only where our own test finds its carriers bound to the defect, and not spread through the cell or along a core. A carrier that only a hybrid's own relaxation would trap is missed.", "search": "At the core the learned potential PET-MAD made 62 relaxations, from unlike sites and from random leaps. At each charge of the main search another learned potential relaxed 42 starts. DFT relaxed 23 structures: the lowest of those and some sites picked for their strain or bonding, and at other charges its own lowest and some with a bond opened, and some for their likeness to the crystal's best. The perfect crystal was searched likewise, with 8 in DFT.", "known_errors": "This kind of calculation missed its small check against measurements. In Si, r²SCAN binds neutral O 44% and neutral B 90% more strongly than measured, and neutral Au 53% more weakly, though measurements average over sites. A weaker check of sites, mostly against images of nitride alloys, passed with 9 of 10: in eight cases in GaN, AlN and diamond (four from one experiment) r²SCAN puts the solute on the observed side of the core, as its size alone would, and in GaN it picks the dislocation that gathers more Al, but not the one that gathers more Mg. Binding energies in other hosts, and the charge levels, are unchecked. In 15 repeats, a cell with 1.8 times the atoms changed r²SCAN's binding by 0.025 eV (3%) on average, and by up to 0.08 eV (20%) for a charged dopant in GaAs. In 5, a longer line changed it by 0.016 eV (1%) on average. In 29 random cases, two searches from different seeds, one twice as wide and neither with exchanges of atoms, gave main values within 0.05 eV in 25. For a vacancy and an interstitial in SiC they differed by 0.6 and 0.7 eV (19 and 66%). In 6 cases the energy at some charge differed by over 0.1 eV, so the other charges and the levels are less sure. On 67 bindings in 14 semiconductors, r²SCAN in VASP differed by 0.024 eV (2%) on average, and at most by 0.18 eV (43%), for Cu in InP. That leaves out five in which VASP ended in another spin state, and those in which it gave no value. In 58 tests of r²SCAN, PBEsol and RPBE on small cells, these settings gave forces within 0.5% of those at 600 eV with the default cores.", "charge": {"at_the_core": 0, "in_the_perfect_crystal": -2}, "binding_energy_eV": {"r²SCAN": 0.28, "HSE06": 0.33, "dielectric-dependent r²SCAN hybrid": 0.31}, "by_charge": {"+2": {"r²SCAN at the core": "leaves holes in a band", "r²SCAN in the perfect crystal": "4 Sb at 2.54–2.58 Å, 0.0 μB, and metastable, as freeing carriers to a band gains 0.09 eV"}, "+1": {"r²SCAN at the core": "3 Sb at 2.48–2.53 Å, 1.0 μB", "r²SCAN in the perfect crystal": "4 Sb at 2.55–2.58 Å, 1.0 μB", "binding_eV": {"r²SCAN": 1.24, "HSE06": 1.67}}, "0": {"r²SCAN at the core": "3 Sb + 1 Al at 2.50–2.62 Å, 0.0 μB", "r²SCAN in the perfect crystal": "4 Sb at 2.56–2.57 Å, 0.0 μB", "binding_eV": {"r²SCAN": 1.1, "HSE06": 1.35}}, "−1": {"r²SCAN at the core": "4 Sb at 2.58–2.63 Å, 1.0 μB", "r²SCAN in the perfect crystal": "4 Sb at 2.55–2.58 Å, 1.0 μB"}, "−2": {"r²SCAN at the core": "4 Sb at 2.56–2.61 Å, 0.0 μB", "r²SCAN in the perfect crystal": "4 Sb at 2.54–2.55 Å, 0.0 μB"}}, "charge_levels": {"about": "Transitions between the charges that count, in eV above the perfect crystal's valence edge, so with no shallow, hydrogen-like ones. HSE06 has only the charges that r²SCAN makes stable in or near its gap, at the core or in the crystal. The core's are given only within the window in which the clean core stays neutral, as judged by the clean array's bands and by opening a bond to trap two carriers.", "r²SCAN": {"crystal's_gap": 1.52, "in_the_perfect_crystal": {"+1/0": 0.01, "0/−1": 0.18, "−1/−2": 0.51}, "window": [0.14, 1.0], "at_the_core": {"0/−2": 0.95}, "binding_eV_with_the_Fermi_level_at_the_window's_ends": [1.11]}, "HSE06": {"crystal's_gap": 1.79, "in_the_perfect_crystal": {"+1/0": 0.0, "0/−1": 0.2, "−1/−2": 0.56}, "window": [0.28, 1.35], "at_the_core": {"+1/0": 0.32, "0/−2": 1.1}, "binding_eV_with_the_Fermi_level_at_the_window's_ends": [1.32, -0.08]}}, "by_place": {"about": "r²SCAN's binding at each unlike place that it relaxed, with the charge 0 there and in the perfect crystal.", "columns": ["x from the core's middle (Å)", "y", "the clean site's volume (% over the crystal's)", "nearest atoms", "binding (eV)"], "rows": [[0.0, 0.6, -3.7, "3 Sb + 1 Al at 2.50–2.62 Å", 1.1], [0.2, 0.6, -2.9, "3 Sb + 1 Al at 2.51–2.61 Å", 1.1], [0.1, 0.6, -2.9, "3 Sb at 2.48 Å", 1.03], [2.0, -3.3, 4.5, "4 Sb at 2.58–2.63 Å", 0.4], [2.0, -3.3, 3.5, "4 Sb at 2.57–2.64 Å", 0.4], [-1.1, 3.8, -4.9, "4 Sb at 2.56–2.57 Å", 0.21], [-10.7, -10.4, 0.1, "4 Sb at 2.55–2.57 Å", 0.04, "between the dislocations"]]}, "structures_in_r²SCAN": {"about": "Of the main states. Atoms are given in Å from the guest, with z along the line, and at the core y normal to {111}. The crystal's nearest neighbours are 2.68 Å apart. A Löwdin charge depends on its basis, and suits only a comparison of the two places.", "clean_core": {"period_ang": 8.74, "in_8.74_ang_of_line": {"rings_of_3_4_5_or_7_atoms": {"5": 3}, "atoms_without_their_four_usual_neighbours": {"Al bonded to 1 Al and 3 Sb": 2}}, "shortest_and_longest_bonds_ang": {"Al–Sb": [2.63, 2.77], "Al–Al": [2.62, 2.62]}, "least_and_greatest_bond_angle_deg": [86, 129]}, "at_the_core": {"ang_from_the_core's_middle": 0.6, "side": "the extra half-plane's (compressed)", "clean_site's_Voronoi_volume_percent_over_the_crystal's": -3.7, "clean_site's_neighbours": {"Al": 1, "Sb": 3}, "electron's_potential_energy_at_the_clean_site_over_the_far_atoms'_eV": 0.76, "nearest_atoms": "3 Sb + 1 Al at 2.50–2.62 Å", "ang_off_its_site": 0.21, "host_atoms_that_moved_over_0.3_bonds": 0, "Lowdin_charge_e": 0.67, "moment_added_to_the_cell_muB": 0.0, "atoms": ["Cu 0.00 0.00 0.00", "Sb 2.22 -1.17 -0.05", "Sb 0.08 2.43 0.70", "Sb -1.93 -1.13 1.26", "Al 0.36 -0.03 -2.60", "Al -3.38 -0.29 -0.85", "Sb -2.05 -1.14 -3.02", "Al -1.14 3.48 -1.36", "Al 3.35 -0.22 2.36", "Al 2.55 3.34 0.51", "Al 3.76 -0.31 -2.04", "Sb 0.15 2.50 -3.49", "Al 2.03 -3.85 -0.22", "Sb -3.57 2.39 -1.17", "Al -1.89 -3.78 1.55", "Al -1.12 3.30 2.91", "Al -3.41 -0.29 3.29", "Sb -0.53 -4.69 -0.56"]}, "in_the_perfect_crystal": {"nearest_atoms": "4 Sb at 2.54–2.55 Å", "ang_off_its_site": 0.0, "host_atoms_that_moved_over_0.3_bonds": 0, "Lowdin_charge_e": 0.65, "moment_added_to_the_cell_muB": 0.0, "charge_correction_eV": 0.24, "atoms": ["Cu 0.00 0.00 0.00", "Sb 1.20 -0.85 -2.08", "Sb 1.20 -0.85 2.08", "Sb -2.40 -0.85 0.00", "Sb 0.00 2.55 0.00", "Al -2.53 -3.49 0.00", "Al -3.75 -0.03 -2.12", "Al 2.44 3.55 0.00", "Al -1.22 3.55 -2.12", "Al -3.75 -0.03 2.12", "Al 1.27 -3.49 -2.19", "Al 0.05 -0.03 -4.31", "Al -1.22 3.55 2.12", "Al 1.27 -3.49 2.20", "Al 3.71 -0.03 -2.19", "Al 0.05 -0.03 4.31", "Al 3.71 -0.03 2.20"]}}, "run_times": ["r²SCAN relaxation of the host alone in the dipole's cell, with a search for lower electronic states, in our DFT code (576 atoms): 37 s on one H100.", "a search of a defect's sites and shapes, with the learned potential PET-MAD, 2 runs (576 atoms): 177 to 291 s each on 16 vCPUs (AMD EPYC).", "r²SCAN relaxation of the defect in the dipole's cell, with a search for lower electronic states, in our DFT code, 23 runs (576 atoms): 52 to 118 s each on one H100.", "relaxations with a learned potential, and not DFT, 10 runs (576 atoms): 5 to 8 s each on one shared H100.", "r²SCAN relaxation of the host after the guest has left, in the dipole's cell, with a search for lower electronic states, in our DFT code (576 atoms): 50 s on one H100.", "HSE06 single point of the defect in the dipole's cell, with a search for lower electronic states, in our DFT code, 3 runs (576 atoms): 88 to 106 s each on one H100.", "HSE06 single point of the host alone in the dipole's cell, with a search for lower electronic states, in our DFT code (576 atoms): 66 s on one H100.", "r²SCAN relaxation of carriers that the clean core traps, in the dipole's cell, with a search for lower electronic states, in our DFT code, 2 runs (576 atoms): 34 to 206 s each on one H100.", "HSE06 single point of carriers that the clean core traps, in the dipole's cell, with a search for lower electronic states, in our DFT code (576 atoms): 61 s on one H100.", "dielectric-dependent r²SCAN hybrid single point of the defect in the dipole's cell, with a search for lower electronic states, in our DFT code (576 atoms): 118 s on one H100.", "dielectric-dependent r²SCAN hybrid single point of the host alone in the dipole's cell, with a search for lower electronic states, in our DFT code (576 atoms): 89 s on one H100.", "r²SCAN relaxation of the host alone in the perfect supercell, with a search for lower electronic states, in our DFT code (576 atoms): 31 s on one H100.", "r²SCAN relaxation of the defect in the perfect supercell, with a search for lower electronic states, in our DFT code, 8 runs (576 atoms): 47 to 242 s each on one H100.", "HSE06 single point of the defect in the perfect supercell, with a search for lower electronic states, in our DFT code, 5 runs (576 atoms): 90 to 972 s each on one H100.", "HSE06 single point of the host alone in the perfect supercell, with a search for lower electronic states, in our DFT code (576 atoms): 67 s on one H100.", "dielectric-dependent r²SCAN hybrid single point of the defect in the perfect supercell, with a search for lower electronic states, in our DFT code (576 atoms): 106 s on one H100.", "dielectric-dependent r²SCAN hybrid single point of the host alone in the perfect supercell, with a search for lower electronic states, in our DFT code (576 atoms): 93 s on one H100."]}